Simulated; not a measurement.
{"formula": "NaPb2RhO6", "space_group": "R3", "property": "Bader charges", "method": {"name": "r²SCAN, with Bader's analysis of the density", "program": "our DFT code", "known_error": "In our tests on over 100 crystals, our DFT code's and VASP's mean charges of an element differed by 0.01 e in the median, and by about 0.3 e at most, in perchlorates, where our DFT code's match a calculation with all the electrons."}, "notes": ["Sites are numbered by element in the order of the structure's list, and are given only where an element's atoms differ by 0.05 e or more.", "A Bader charge is not an oxidation state: in a salt it's usually smaller, and in an alloy it also counts how the atoms share the space.", "Our own script averages the atoms' charges, and gives any maximum of the density on a bond between two like atoms of a non-metal or metalloid to those atoms.", "Electrons between the atoms, as in an electride, count as an atom's unless the density has a maximum there.", "The values leave out spin–orbit coupling."], "structure": {"cell": {"a": 5.547, "c": 14.693}, "sites": [["Na", "3a", 0, 0, 0], ["Pb", "3a", 0, 0, 0.214], ["Pb", "3a", 0, 0, 0.7275], ["Rh", "3a", 0, 0, 0.5188], ["O", "9b", 0.0412, 0.3383, 0.1141], ["O", "9b", 0.0594, 0.6699, 0.2704]], "relaxed_in": "r²SCAN", "starting_structure": "a calculated one from the Alexandria database"}, "values": {"mean_charges_e": {"Na": 0.87, "Pb": 1.93, "Rh": 1.54, "O": -1.05}, "charges_of_unlike_sites_e": {"Pb1": 1.98, "Pb2": 1.89}, "mean_basin_volumes_Å3": {"Na": 7.5, "Pb": 16.1, "Rh": 11.2, "O": 13.3}}, "ground_state": {"method": "r²SCAN", "program": "our DFT code", "energy_above_hull_meV_per_atom": 55, "magnetic_order": "none"}, "run_times": {"this_property": ["Our DFT code, r²SCAN single point with Bader charges (10 atoms, 9×9×9 k-mesh): 13 s on 16 vCPUs (Intel Xeon)."]}}